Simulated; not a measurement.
{"formula": "CuAs2O4", "space_group": "P4_2/mbc", "property": "the elastic constants, and the bulk, shear and Young's moduli, in a hybrid", "method": {"name": "small strains in a hybrid, starting from the crystal as relaxed in PBE0", "program": "dft", "run_in": "PBE0", "as_run": ["The DFT code strained the relaxed crystal in PBE0. Its stresses aren't corrected for its coarse k-mesh, since we make no such correction for a magnetic insulator."], "by_quantity": ["bulk modulus: PBE0, Hill's mean"], "in_general": "The crystal is strained slightly along each independent direction, in the hybrid that relaxed it and its own magnetic order. Each cell's atoms are relaxed on a coarse k-mesh, and r²SCAN's change of stress on a fine one corrects for that, except in a magnetic or correlated insulator, or where a strain nearly closes r²SCAN's gap. The moduli are Hill's means at 0 K. The DFT code relaxes the crystal and each strained cell's atoms, and gives the stresses. Our own scripts combine them and fit the constants."}, "notes": ["The DFT code strained the relaxed crystal in PBE0. Its stresses aren't corrected for its coarse k-mesh, since we make no such correction for a magnetic insulator."], "caution": "Some of these results are doubtful; see the notes after them.", "values": {"bulk_modulus_in_GPa": 24, "shear_modulus_in_GPa": 15, "Young's_modulus_in_GPa": 37}, "structure": {"cell": {"a": 8.856, "c": 5.561}, "sites": [["Cu", "4d", 0, 0.5, 0.25], ["As", "8h", 0.1571, 0.2084, 0], ["O", "8g", 0.2112, 0.7112, 0.25], ["O", "8h", 0.1155, 0.4028, 0]], "relaxed_in": "PBE0", "starting_structure": "a measured one from the Crystallography Open Database"}, "notes_on_the_results": {"notes": ["Elastic constants in GPa (atoms relaxed under strains of about 1%, x along a and y in the plane of a and b): C₁₁ = 20.3, C₁₂ = 14.1, C₁₃ = 10.4, C₃₃ = 166, C₄₄ = 15.9, C₆₆ = 15.9.", "A polycrystal, by Hill's mean: bulk modulus 23.8 GPa, shear modulus 15.1 GPa, Young's modulus 37.3 GPa, Poisson's ratio 0.24. The crystal is so anisotropic that the mean is only a rough guide, since Reuss's and Voigt's bounds put the bulk modulus between 16.9 and 30.6 GPa and the shear modulus between 9.2 and 21.0 GPa."]}, "run_times": {"this_calculation": ["PBE0 relaxation in a fixed cell for the elastic constants, 5 runs (28 atoms, 16 k-points, spin-polarised): from 2.3 min (4 steps) to 4.4 min (6 steps) on 16 vCPUs, summing to 17 min."]}}